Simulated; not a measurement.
{"formula": "Rb2KAsO4", "space_group": "I-42m", "property": "effective masses", "method": {"name": "r²SCAN without spin–orbit coupling or phonons, as the bare bands' conductivity masses, averaged over each edge's carriers at 300 K", "program": "The DFT code and BoltzTraP2 26.3.1", "known_error": "We have no test on bands as narrow as its holes', whose masses depend strongly on the functional, and whose real carriers often hop as small polarons, while in our tests the electrons' masses of 12 semiconductors were 8% off HSE06's."}, "notes": ["A carrier's mass is the harmonic mean over directions.", "The distance to the next band is the least at one k-point, among the states within 0.1 eV of the edge.", "Values are capped at 50 mₑ. A heavier mass is only rough, and the interpolation's noise can make it far too light.", "Coordinates of k are in the reciprocal axes of the conventional cell.", "The remaining notes are on the crystal's structure and ground state.", "The gap in r²SCAN is typically 20 to 30% too narrow, by our tests."], "structure": {"cell": {"a": 6.866, "c": 6.98}, "sites": [["Rb", "4d", 0, 0.5, 0.25], ["K", "2a", 0, 0, 0], ["As", "2b", 0, 0, 0.5], ["O", "8i", 0.1426, 0.1426, 0.3582]], "relaxed_in": "r²SCAN", "starting_structure": "a calculated one from the Open Quantum Materials Database"}, "values": {"electron_mass_mₑ": 0.46, "electron_masses_by_direction_mₑ": {"in the ab plane": 0.47, "along c": 0.44}, "electron_density_of_states_mass_mₑ": 0.45, "effective_density_of_conduction_states_at_300_K_per_cm3": 7.6e+18, "conduction_bottom_at": "Γ", "distance_to_the_next_conduction_band_eV": 2.91, "hole_mass_mₑ": 3.6, "hole_masses_by_direction_mₑ": {"in the ab plane": 2.4, "along c": "over 50"}, "hole_density_of_states_mass_mₑ": 8.1, "effective_density_of_valence_states_at_300_K_per_cm3": 5.8e+20, "valence_top_at": "zone-boundary point k = (0.5, 0.5, 0)", "distance_to_the_next_valence_band_eV": 0.12}, "ground_state": {"method": "r²SCAN", "program": "dft", "energy_above_hull_meV_per_atom": 86, "magnetic_order": "none"}, "notes_on_the_results": {"notes": ["Holes, whose edge lies at the zone-boundary point k = (0.5, 0.5, 0): 2.41 mₑ in the ab plane and 490 along c, with a harmonic mean of 3.60. Their density-of-states mass, with all bands and valleys, is 8.14 mₑ. At the edge's own wavevector, the next band lies 0.23 eV lower. Among the states within 0.1 eV of the edge, that vertical distance falls to about 0.12 eV."]}, "run_times": {"this_property": ["r²SCAN single point with band energies, 3 runs (8 atoms, 4×4×4 k-mesh): from 9 s (bands at 16 k-points) to 15 s (bands at 58 k-points) on 4 vCPUs (Intel Xeon), summing to 36 s.", "r²SCAN single point with band energies, 3 runs (8 atoms, 4×4×4 k-mesh): from 12 s to 15 s (both of those: bands at 320 k-points) on 16 vCPUs (Intel Xeon), summing to 41 s.", "BoltzTraP2, band interpolation and Boltzmann transport (8 atoms, 4 bands, 270 irreducible k-points): 11 s on 4 vCPUs (Intel Xeon).", "Together these used 14 vCPU-minutes."]}}